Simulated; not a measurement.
{"formula": "CdAl4P4Se", "space_group": "R3m", "property": "band gap", "method": {"name": "HSE06, without phonons or spin–orbit coupling, but for the values that name the coupling", "program": "dft", "known_error": "In our tests on 150 semiconductors to which it gave 1 to 4 eV, HSE06 missed the measured gap by 0.3 eV on average, and was up to about 1 eV too narrow in ionic ones."}, "notes": ["The change that spin–orbit coupling makes to the gap is from HSE06 made self-consistent with it.", "In our tests on 16 gaps under 4 eV, HSE06 with the coupling was 0.2 eV narrower than measured on average, and it can be 1 eV narrower in an ionic crystal.", "Coordinates of k are in the reciprocal axes of the conventional cell."], "values": {"band_gap_eV": 2.26, "gap_type": "indirect", "valence_top_at": "Γ", "conduction_bottom_at": "zone-boundary point k = (0, 0.5, 1)", "least_direct_gap_eV": 3.09, "least_direct_gap_at": "Γ", "band_gap_with_spin_orbit_eV": 2.15, "least_direct_gap_with_spin_orbit_eV": 2.98}, "structure": {"cell": {"a": 3.923, "c": 49.153}, "sites": [["Cd", "3a", 0, 0, 0], ["Al", "3a", 0, 0, 0.1938], ["Al", "3a", 0, 0, 0.3992], ["Al", "3a", 0, 0, 0.5909], ["Al", "3a", 0, 0, 0.7965], ["P", "3a", 0, 0, 0.0507], ["P", "3a", 0, 0, 0.2423], ["P", "3a", 0, 0, 0.4477], ["P", "3a", 0, 0, 0.845], ["Se", "3a", 0, 0, 0.6396]], "relaxed_in": "r²SCAN", "starting_structure": "a calculated one, made by putting other elements into a structure from the Materials Project or the Crystallography Open Database and relaxing it with the learned potential PET-OMat"}, "ground_state": {"method": "r²SCAN", "program": "dft", "energy_above_hull_meV_per_atom": 32, "band_gap_eV": 1.87, "magnetic_order": "none"}, "run_times": {"this_property": ["HSE06 single point with band energies (10 atoms, 49 k-points, bands at 3 k-points): 17 s on 16 vCPUs (AMD EPYC).", "r²SCAN+SOC single point with band energies (10 atoms, 25 k-points, with a search for the band edges over many further k-points): 10 s on 16 vCPUs (AMD EPYC).", "HSE06+SOC single point with band energies (10 atoms, 49 k-points, bands at 1 k-point): 2.1 min on 16 vCPUs (AMD EPYC).", "Together these used 41 vCPU-minutes."]}}